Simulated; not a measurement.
{"formula": "MnBr2", "space_group": "P-3m1", "property": "relaxed structure and formation energy", "method": {"name": "r²SCAN+U+rVV10 (U = 1.7 eV on Mn)", "program": "dft", "known_error": "On oxides and halides with a U in our tests, it missed measured formation enthalpies by 0.03 eV per atom and volumes by 2% on average. Its competing phases and elements may have used any of our builds. Put on one zero, their energies agreed within 0.13 meV per atom in nine of ten, but about one magnetic run in fifty ended in another state."}, "notes": ["The energies of the metals with a U, and of O₂, F₂ and Cl₂, each have a shift that is fitted to measured formation enthalpies.", "The formation energy is relative to Mn's fitted energy and solid Br₂.", "The relaxed crystal is itself among the listed phases, one from the Materials Project.", "Its gap is called direct or indirect in the zone of the magnetic cell, which is twice as large as the crystal's primitive cell and folds its bands.", "In our tests on five chlorides and bromides, the gap in r²SCAN with a U was up to 1.5 eV too narrow.", "r²SCAN+U+rVV10 can choose the wrong magnetic order, or give one to a crystal that really has none."], "caution": "Some of these results are doubtful; see the notes after them.", "structure": {"cell": {"a": 3.861, "c": 6.243}, "sites": [["Mn", "1a", 0, 0, 0], ["Br", "2d", "1/3", "2/3", 0.243]], "relaxed_in": "r²SCAN+U+rVV10 (U = 1.7 eV on Mn)", "before_relaxation": {"source": "a calculated one from the Materials Project", "space_group": "P-3m1", "cell": {"a": 3.871, "c": 6.483}, "sites": [["Mn", "1a", 0, 0, 0], ["Br", "2d", "1/3", "2/3", 0.2321]]}}, "values": {"formation_energy_eV_per_atom": -1.26, "energy_above_hull_meV_per_atom": 0, "band_gap_eV": 3.51, "gap_is_direct": false, "least_direct_gap_eV": 3.67, "density_g_per_cm3": 4.42, "volume_Å3_per_atom": 26.86, "magnetic_order": "antiferromagnetic", "kind_of_order_is_decided_in_this_method": true, "net_moment_μB_per_formula_unit": 0.0, "dimensions_of_bonding": 2, "is_polar": false, "nearest_neighbours_Å": {"Mn–Br": 2.7}, "neighbours": {"Mn": "6 Br at 2.70 Å [MnBr₆ octahedron]", "Br": "3 Mn at 2.70 Å"}, "shortest_distances_of_other_pairs_Å": {"Mn–Mn": 3.86}, "lowest_mixture_of_other_formulas": [{"formula": "Mn3Br7", "space_group": "P-1", "share_of_atoms": 0.952, "formation_energy_eV_per_atom": -1.03, "structure_is_by_analogy": true}, {"formula": "Mn", "share_of_atoms": 0.048}], "energy_above_that_mixture_meV_per_atom": -279}, "measured": ["Measured on MnBr2 (P-3m1): band gap 5.1 eV (film, 2 layers, 1.7 K, scanning tunnelling spectroscopy).", "Measured on MnBr2 (P-3m1): band gap 4.4 eV (film, 1 layer, 1.7 K, scanning tunnelling spectroscopy).", "Measured: density 4.385 g/cm³ (CdI2 type, 298 K, pycnometry in toluene).", "Measured: density 4.385 g/cm³ (298 K, specific gravity 25/4 C).", "Measured: formation enthalpy -384.9 kJ/mol, or -1.33 eV/atom (hexagonal, 298 K).", "Measured: formation enthalpy -379 kJ/mol, or -1.31 eV/atom (trigonal, 298 K)."], "notes_on_the_results": {"notes": ["DFT reaches this structure both by itself and after a learned potential has taken the relaxation's first steps. No distortion of lower symmetry was looked for, except any that an order of spins or orbitals brings, so the crystal may be unstable against one.", "The hull is built from a list of measured and predicted phases of these elements, in the same method. Most of those were relaxed by a learned potential and then loosely by DFT, which in a few left the potential's cell as it was. Where a further search of such a phase's structure and magnetic order ended lower and lowers the hull, that result counts.", "Through its 6 Br, Mn shares edges with 6 Mn.", "The strongest bonds, judged by their lengths, form layers, and the shortest contact between those is Br–Br at 3.91 Å.", "Another structure of this formula, one from the Materials Project in space group R-3m, lies 1 meV per atom above the crystal, which counts as a tie, and has nearly the same volume.", "The lowest calculated mixture of competing phases rests on the fitted energy of Mn, with which that metal's compounds are usually off by 0.1 eV for each of its atoms, and seldom by over 0.3. Alloys and other metal-rich compounds of Mn are left out in r²SCAN+U+rVV10, and one of them might lower the mixture.", "Occupations of the d shells' natural orbitals, out of 1 for each spin, with U = 1.7 eV on Mn: Mn, majority 1.00 × 5 and minority 0.10 × 2, 0.02 × 3."]}, "run_times": {"relaxation_and_ground_state": ["r²SCAN+U+rVV10 single point, 8 runs (spin-polarised): from 4 s (3 atoms, 100 k-points, light settings) to 6 s (6 atoms, 72 k-points, light settings) on 4 vCPUs (AMD EPYC), summing to 41 s.", "r²SCAN+U+rVV10 single point, 2 runs (12 atoms, 48 k-points, spin-polarised, light settings): 5 s each on 16 vCPUs (AMD EPYC).", "r²SCAN+U+rVV10 relaxation, 3 runs (3 atoms, spin-polarised): from 6 s (144 k-points, 2 steps) to 12 s (144 k-points, 8 steps) on 4 vCPUs (AMD EPYC), summing to 25 s.", "r²SCAN+U+rVV10 relaxation, 2 runs (spin-polarised): 7 s (3 atoms, 576 k-points, 3 steps) and 13 s (6 atoms, 288 k-points, 5 steps) on 16 vCPUs (AMD EPYC).", "r²SCAN+U+rVV10 single point with band energies (6 atoms, 288 k-points, bands at 54 k-points, spin-polarised): 6 s on 16 vCPUs (AMD EPYC).", "r²SCAN+U+rVV10 single point with band energies (6 atoms, 288 k-points, bands at 21 k-points, spin-polarised): 13 s on 4 vCPUs (AMD EPYC).", "Together these used 15 vCPU-minutes."]}}